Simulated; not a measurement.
{"formula": "Rb3TlBe2F8", "space_group": "P-3m1", "property": "effective masses", "method": {"name": "r²SCAN without spin–orbit coupling or phonons, as the bare bands' conductivity masses, averaged over each edge's carriers at 300 K", "program": "The DFT code and BoltzTraP2 26.3.1"}, "notes": ["A carrier's mass is the harmonic mean over directions.", "The distance to the next band is the least at one k-point, among the states within 0.1 eV of the edge.", "Spin–orbit coupling on its heavy atoms can change the masses markedly.", "Values are capped at 50 mₑ. A heavier mass is only rough, and the interpolation's noise can make it far too light.", "The remaining notes are on the crystal's structure and ground state.", "Without spin–orbit coupling, the gap in r²SCAN of a halide of Tl or Pb is typically about 10% too narrow.", "With spin–orbit coupling a gap in r²SCAN is usually too narrow, so it needn't be nearer the real one than the gap without."], "caution": "Some of these results are doubtful; see the notes after them.", "structure": {"cell": {"a": 5.843, "c": 8.386}, "sites": [["Rb", "1a", 0, 0, 0], ["Rb", "2d", "1/3", "2/3", 0.2845], ["Tl", "1b", 0, 0, 0.5], ["Be", "2d", "1/3", "2/3", 0.7911], ["F", "2d", "1/3", "2/3", 0.9725], ["F", "6i", 0.1887, 0.8113, 0.7254]], "relaxed_in": "r²SCAN", "starting_structure": "a calculated one, made by putting other elements into a structure from the Materials Project or the Crystallography Open Database and relaxing it with the learned potential PET-OMat"}, "values": {"electron_mass_mₑ": 2.1, "electron_masses_by_direction_mₑ": {"in the ab plane": 1.5, "along c": 7.2}, "electron_density_of_states_mass_mₑ": 4.6, "effective_density_of_conduction_states_at_300_K_per_cm3": 2.5e+20, "conduction_bottom_at": "M", "distance_to_the_next_conduction_band_eV": 0.49, "hole_mass_mₑ": 16, "hole_masses_by_direction_mₑ": {"in the ab plane": 12, "along c": "over 50"}, "hole_density_of_states_mass_mₑ": 15, "effective_density_of_valence_states_at_300_K_per_cm3": 1.4e+21, "valence_top_at": "H", "distance_to_the_next_valence_band_eV": 0.93}, "ground_state": {"method": "r²SCAN", "program": "dft", "energy_above_hull_meV_per_atom": 45, "magnetic_order": "none"}, "notes_on_the_results": {"notes": ["Holes, whose edge lies at H: 11.9 mₑ in the ab plane and 55 along c, with a harmonic mean of 16.0. Their density-of-states mass, with all bands and valleys, is 14.8 mₑ. At the edge's own wavevector, the next band lies 1.16 eV lower. Among the states within 0.1 eV of the edge, that vertical distance falls to about 0.93 eV."], "on_the_method": {"known_error": "We have no test on bands as narrow as its holes', whose masses depend strongly on the functional, and whose real carriers often hop as small polarons."}}, "run_times": {"this_property": ["r²SCAN single point with band energies, 2 runs (14 atoms, 48 k-points): 8 s (bands at 27 k-points) and 13 s (bands at 31 k-points) on 4 vCPUs (Intel Xeon).", "r²SCAN single point with band energies, 3 runs (14 atoms, 48 k-points): from 9 s (bands at 170 k-points) to 16 s (bands at 320 k-points) on 16 vCPUs (Intel Xeon), summing to 40 s.", "BoltzTraP2, band interpolation and Boltzmann transport (14 atoms, 3 bands, 188 irreducible k-points): 3 s on 4 vCPUs (Intel Xeon).", "Together these used 12 vCPU-minutes."]}}